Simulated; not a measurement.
{"formula": "VNi3", "space_group": "I4/mmm", "property": "relaxed structure and ground state", "method": {"name": "LDA", "program": "dft", "in_general": "The crystal is relaxed with density functional theory in a plane-wave PAW code, using LDA, the local density approximation, with spin. DFT starts from a learned potential's guess (PET-MAD or PET-OMat) where that lies near the starting structure, and from the starting structure too where the guess goes far. A few collinear magnetic orders are tried wherever a moment survives, and the relaxation keeps the starting symmetry unless such an order lowers it. All this is at 0 K, for perfectly ordered crystals, without zero-point energy, spin–orbit coupling, a Hubbard U or long-range dispersion forces.", "caveats": ["Its PAW files were made for PBE, and in tests two programs' LDA formation energies typically differed by 0.01 eV per atom, and by 0.02 in oxides."]}, "structure": {"cell": {"a": 3.444, "c": 7.036}, "sites": [["V", "2a", 0, 0, 0], ["Ni", "2b", 0, 0, 0.5], ["Ni", "4d", 0, 0.5, 0.25]], "relaxed_in": "LDA", "starting_structure": "a measured one from the Crystallography Open Database", "before_relaxation": {"space_group": "I4/mmm", "cell": {"a": 3.54, "c": 7.22}, "sites": [["V", "2a", 0, 0, 0], ["Ni", "2b", 0, 0, 0.5], ["Ni", "4d", 0, 0.5, 0.25]]}}, "values": {"volume_Å3_per_atom": 10.43, "density_g_per_cm3": 9.03, "formation_energy_eV_per_atom": -0.289, "band_gap_eV": 0.0, "magnetic_order": "none"}, "measured": ["Measured at an unlisted temperature: a = 3.540 Å and c = 7.220 Å (High Temp. Alloys: Theory Des., Conf. Proc., page 115, 1984; COD 1537762). The relaxed volume is 7.8% smaller."], "notes_on_the_results": {"notes": ["Relaxed VNi₃: space group I4/mmm, 4 atoms in the primitive cell, 10.43 Å³ per atom, 9.03 g/cm³", "Neighbours: V has 12 Ni (4 at 2.44 and 8 at 2.46 Å) [cuboctahedron]. Ni1 has 4 V at 2.44 Å and 8 Ni at 2.46 Å [cuboctahedron]. Ni2 has 8 Ni (4 at 2.44 and 4 at 2.46 Å) and 4 V at 2.46 Å [cuboctahedron]. The shortest V–V distance is 3.44 Å.", "Formation energy: −0.289 eV per atom, from bcc V (space group Im-3m) and ferromagnetic fcc Ni (space group Fm-3m).", "Magnetism: no moments. No lower state came from starting with parallel or opposed spins.", "Band gap (LDA): none, so it is a metal. The density of states at the Fermi level, averaged over about 0.1 eV, is 0.59 per eV per atom."]}, "run_times": {"this_calculation": ["LDA single point, 10 runs: from 4 s (4 atoms, 200 k-points, spin-polarised) to 11 s (8 atoms, 500 k-points, spin-polarised, light settings) on 4 vCPUs (AMD EPYC), summing to 54 s.", "LDA relaxation, 2 runs (4 atoms): 5 s (864 k-points, 5 steps) and 13 s (5,488 k-points, 4 steps) on 4 vCPUs (AMD EPYC).", "LDA single point with band energies (4 atoms, 1,024 k-points, bands at 399 k-points): 6 s on 4 vCPUs (AMD EPYC).", "Together these used 5.2 vCPU-minutes."]}}